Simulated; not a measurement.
{"formula": "Sr3BiMn2Ti2O12", "space_group": "C2/m", "property": "relaxed structure and formation energy", "method": {"name": "r²SCAN+U (U = 1.7 eV on Mn and 1.4 eV on Ti)", "program": "dft", "known_error": "On oxides and halides with a U in our tests, it missed measured formation enthalpies by 0.03 eV per atom and volumes by 1% on average. Its competing phases and elements may have used any of our builds. Put on one zero, their energies agreed within 0.13 meV per atom in nine of ten, but about one magnetic run in fifty ended in another state."}, "notes": ["A learned potential took the relaxation's first steps, and DFT finished it. No distortion of lower symmetry was looked for, except any that an order of spins or orbitals brings, so the crystal may be unstable against one.", "The values with spin–orbit coupling rest on a further run, with no atom moved and the spins started along c. All the others leave it out. In our tests on four compounds of Pb, formation energies lay 0.12 eV per atom below measured enthalpies on average without the coupling, and 0.03 below with it.", "The hull is built from a list of measured and predicted phases of these elements, in the same method. Most of those were relaxed by a learned potential and then loosely by DFT, which in a few left the potential's cell as it was.", "The energies of the metals with a U, and of O₂, F₂ and Cl₂, each have a shift that is fitted to measured formation enthalpies.", "A label such as Sr1 counts that element's sites, in the structure's order.", "Its gap is called direct or indirect in the zone of the magnetic cell, which is twice as large as the crystal's primitive cell and folds its bands.", "In our tests on oxides, the gap in r²SCAN with a U missed measured ones by 0.5 eV on average, and was about as often too wide as too narrow.", "r²SCAN+U can choose the wrong magnetic order, or give one to a crystal that really has none."], "caution": "Some of these results are doubtful; see the notes after them.", "structure": {"cell": {"a": 9.609, "b": 5.442, "c": 9.563, "beta": 110.92}, "sites": [["Sr", "2a", 0, 0, 0], ["Sr", "4i", 0.2463, 0, 0.7445], ["Bi", "2d", 0, 0.5, 0.5], ["Mn", "4i", 0.1277, 0, 0.3764], ["Ti", "4i", 0.378, 0, 0.1262], ["O", "2b", 0, 0.5, 0], ["O", "2c", 0, 0, 0.5], ["O", "4e", 0.25, 0.25, 0], ["O", "4f", 0.25, 0.25, 0.5], ["O", "4i", 0.2699, 0, 0.2605], ["O", "8j", 0.0087, 0.2468, 0.2524]], "relaxed_in": "r²SCAN+U (U = 1.7 eV on Mn and 1.4 eV on Ti)", "before_relaxation": {"source": "a calculated one from the Materials Project", "space_group": "R-3m", "cell": {"a": 5.553, "c": 27.056}, "sites": [["Sr", "3a", 0, 0, 0], ["Sr", "6c", 0, 0, 0.2487], ["Bi", "3b", 0, 0, 0.5], ["Mn", "6c", 0, 0, 0.1253], ["Ti", "6c", 0, 0, 0.3754], ["O", "9d", 0.5, 0, 0.5], ["O", "9e", 0.5, 0, 0], ["O", "18h", 0.1645, 0.8355, 0.5819]]}}, "values": {"formation_energy_eV_per_atom": -2.752, "energy_above_hull_meV_per_atom": 45, "band_gap_eV": 1.24, "gap_is_direct": false, "least_direct_gap_eV": 1.32, "density_g_per_cm3": 6.18, "volume_Å3_per_atom": 11.68, "magnetic_order": "antiferromagnetic", "kind_of_order_is_decided_in_this_method": true, "net_moment_μB_per_formula_unit": 0.0, "formation_energy_with_spin_orbit_eV_per_atom": -2.726, "band_gap_with_spin_orbit_eV": 1.2, "dimensions_of_bonding": 3, "is_polar": false, "nearest_neighbours_Å": {"Mn–O": 1.88, "Ti–O": 1.92, "Bi–O": 2.55, "Sr–O": 2.67}, "neighbours": {"Sr1 and Sr2": "12 O at 2.67 to 2.88 Å [SrO₁₂ cuboctahedron]", "Bi": "12 O at 2.55 to 2.77 Å [BiO₁₂ cuboctahedron]", "Mn": "6 O at 1.88 to 2.04 Å [MnO₆ octahedron]", "Ti": "6 O (1 at 1.92, 2 at 1.94 and 3 at 1.96 Å) [TiO₆ octahedron]", "O1 and O3": "2 Ti at 1.94 to 1.96 Å (180° apart) and 4 Sr at 2.72 to 2.79 Å", "O2 and O4": "2 Mn at 1.91 to 1.98 Å (180° apart), 2 Sr at 2.67 to 2.72 Å and 2 Bi at 2.72 to 2.76 Å", "O5 and O6": "1 Ti at 1.92 to 1.96 Å, 1 Mn at 1.88 to 2.04 Å (Ti–O–Mn 172 to 178°), 1 Bi at 2.55 to 2.77 Å and 3 Sr at 2.72 to 2.88 Å"}, "shortest_distances_of_other_pairs_Å": {"Sr–Mn": 3.29, "Bi–Ti": 3.34, "Bi–Mn": 3.34, "Sr–Ti": 3.35, "Sr–Bi": 3.81, "Mn–Mn": 3.81, "Mn–Ti": 3.85, "Ti–Ti": 3.88, "Sr–Sr": 3.88}, "lowest_mixture_of_other_formulas": [{"formula": "Sr3MnTi2O9", "space_group": "P-3m1", "share_of_atoms": 0.75, "formation_energy_eV_per_atom": -3.16, "structure_is_from": "Alexandria"}, {"formula": "Bi2O3", "space_group": "P2_1/c", "share_of_atoms": 0.1, "formation_energy_eV_per_atom": -1.373, "structure_is_from": "the Materials Project"}, {"formula": "BiMn2O5", "space_group": "Pbam", "share_of_atoms": 0.08, "formation_energy_eV_per_atom": -1.814, "structure_is_from": "the Materials Project"}, {"formula": "Mn3O4", "space_group": "I4_1/amd", "share_of_atoms": 0.07, "formation_energy_eV_per_atom": -2.061}], "energy_above_that_mixture_meV_per_atom": 45}, "notes_on_the_results": {"notes": ["The crystal's relaxation began in space group R-3m with 20 atoms in the primitive cell, and didn't keep that symmetry.", "Through its 12 O, Sr1 shares faces with 6 Sr, 2 Mn and 6 Ti, and corners with 6 Sr and 6 Bi. Through its 12 O, Sr2 shares faces with 3 Sr, 3 Bi, 4 Mn and 4 Ti, and corners with 12 Sr. Through its 12 O, Bi shares faces with 6 Sr, 6 Mn and 2 Ti, and corners with 6 Sr and 6 Bi. Through its 6 O, Mn shares faces with 5 Sr and 3 Bi, and corners with 3 Mn (Mn–O–Mn 180°) and 3 Ti. Through its 6 O, Ti shares faces with 7 Sr and 1 Bi, and corners with 3 Mn and 3 Ti (Ti–O–Ti 180°).", "The formation energy is relative to fcc Sr (ferromagnetic in r²SCAN, unlike the real metal; the moments lower that metal by about 8 meV per Sr atom), rhombohedral Bi, Mn's fitted energy, Ti's fitted energy and O₂'s fitted energy.", "No other structure of this formula was found to lie lower.", "Against the structure on which the magnetic orders were first compared, the lowest one's relaxation strains the crystal by up to 1.8% and shifts atoms by up to 0.15 Å.", "Occupations of the d shells' natural orbitals, out of 1 for each spin, with U = 1.7 eV on Mn and 1.4 eV on Ti: Mn, majority 0.99 × 3, 0.76, 0.44 and minority 0.28, 0.22, 0.12, 0.11 × 2; Ti, majority 0.30, 0.28, 0.18 × 3 and minority 0.29, 0.28, 0.19 × 2, 0.18."]}, "run_times": {"relaxation_and_ground_state": ["r²SCAN+U single point, 7 runs (20 atoms, spin-polarised): from 11 s to 38 s (both of those: 49 k-points) on 4 vCPUs (AMD EPYC), summing to 2.6 min.", "r²SCAN+U single point, 20 runs (spin-polarised): from 10 s (20 atoms, 200 k-points, light settings) to 3.4 min (40 atoms, 200 k-points) on 16 vCPUs, summing to 19 min.", "r²SCAN+U search for the lowest filling of the orbitals (20 atoms, 16 k-points, spin-polarised, light settings): 11 s on 4 vCPUs (AMD EPYC).", "r²SCAN+U relaxation, 5 runs (spin-polarised): from 20 s (20 atoms, 196 k-points, 5 steps) to 2.8 min (40 atoms, 48 k-points, 7 steps) on 16 vCPUs (AMD EPYC), summing to 6.5 min.", "r²SCAN+U single point (20 atoms, 108 k-points, spin-polarised, light settings): 56 s on 4 vCPUs (AMD EPYC).", "r²SCAN+U relaxation (20 atoms, 196 k-points, spin-polarised, 17 steps): 5.1 min on 16 vCPUs (AMD EPYC).", "r²SCAN+U single point with band energies, 5 runs (40 atoms, spin-polarised): from 18 s (12 k-points, bands at 14 k-points) to 88 s (96 k-points, bands at 84 k-points) on 16 vCPUs (AMD EPYC), summing to 4.3 min.", "r²SCAN+U+SOC single point with band energies (40 atoms, 12 k-points, bands at 14 k-points): 73 s on 16 vCPUs (AMD EPYC).", "Together these used 9.9 vCPU-hours."]}}